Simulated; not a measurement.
{"formula": "Y4BiSbSe2", "space_group": "P2/m", "property": "Mössbauer parameters", "of": {"nucleus": "121Sb"}, "method": {"name": "r²SCAN+rVV10", "program": "dft", "known_error": "In our tests its isomer shifts missed 16 measured ones by 0.5 mm/s on average, and its quadrupole couplings missed 83 measured ones of various elements, three of them Sb's, by 10% in the median."}, "notes": ["The parameters are for atoms at rest. Velocities are for the γ ray of 37.13 keV. The coupling is eQVzz, for the ground level's tabulated quadrupole moment Q of −543 mb (Stone, IAEA, INDC(NDS)-0833, 2021).", "The isomer shift is against InSb, from the density at the nucleus by a straight line that is fitted to the measured shifts of 16 sites. In our tests that line put InSb itself at +0.47 mm/s, and not at zero. How well it ranks similar crystals hasn't been tested.", "Spin–orbit coupling is left out, which can move the gradients at and beside Bi and Sb. In our tests it moved some heavy elements' by next to nothing, and Bi's in Bi₂Se₃ by over half."], "structure": {"cell": {"a": 7.322, "b": 4.243, "c": 7.353, "beta": 109.54}, "sites": [["Y", "2m", 0.2626, 0, 0.75], ["Y", "2n", 0.2658, 0.5, 0.2594], ["Bi", "1a", 0, 0, 0], ["Sb", "1f", 0, 0.5, 0.5], ["Se", "1e", 0.5, 0.5, 0], ["Se", "1g", 0.5, 0, 0.5]], "relaxed_in": "r²SCAN+rVV10", "starting_structure": "a calculated one from the Alexandria database"}, "values": {"sites": {"Sb": {"isomer_shift_mm_per_s": 1.69, "quadrupole_coupling_mm_per_s": -1.03, "Vzz_1e21_V_per_m2": 2.34, "asymmetry": 0.04, "Vzz_axis": "at 48° to its shortest bond (to Y)"}}}, "ground_state": {"method": "r²SCAN+rVV10", "program": "dft", "energy_above_hull_meV_per_atom": 16, "magnetic_order": "none"}, "notes_on_the_results": {"notes": ["By Löwdin's projections, Sb's valence shell holds 1.50 s and 4.00 p electrons, of which the p orbital along the axis of Vzz holds 1.34 electrons, and the two across it 1.33 each on average. These counts move charge from anions to cations, so they compare only between sites with like neighbours, and to about 0.03 electron. In our tests an imbalance of under 0.2 electron followed the gradient poorly. In a few test crystals an s electron was worth about −19 mm/s of shift, and a p electron +1."]}, "run_times": {"this_property": ["r²SCAN+rVV10 single point with electric field gradients, 2 runs (8 atoms): 19 s (864 k-points) and 40 s (1,936 k-points) on 16 vCPUs (AMD EPYC).", "r²SCAN+rVV10 single point (8 atoms, 420 k-points): 17 s on 16 vCPUs (AMD EPYC).", "Together these used 20 vCPU-minutes."]}}